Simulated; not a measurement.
{"material": "amorphous Si₇₇Y₂₃ oxynitride with 52% N", "family": "silicate glasses and oxynitrides", "design": {"base": "Si", "second": "Y", "second_percent": 23, "third": null, "third_percent": 0, "fourth": null, "fourth_percent": 0, "nitrogen": 52}, "nominal_atomic_percent": {"N": 31.17, "O": 28.77, "Si": 30.85, "Y": 9.21}, "method": "One cell of this glass, which learned potentials quenched from the melt and DFT then relaxed. One cell's values scatter about the glass's. Springs kept the hot anions from pairing. So fast a quench leaves more disorder than a real glass has, and the composition may really crystallise or unmix. VASP then calculated the cells in r²SCAN+rVV10 at one k-point, without spin. A cell counts as relaxed if no force is over 0.15 eV/Å. A learned potential proposes how the ions follow a strain or a field, and directions in which it slides are pinned. That can leave one cell's modulus a fifth too high. The moduli are Voigt's averages, an upper bound. Neighbours are counted within 1.32 times the cation's usual distance to its three nearest anions, and their means are over the cations. The mean bond length averages each kind of bond's median. The formation energy is from the elements' crystals and molecules, whose runs had their own cutoff and k-meshes, with no correction. The electrons' responses are plain r²SCAN's. The spectrum is of independent electrons on a finer mesh, with the empty bands raised by HSE06's shift. Tauc's line is fitted where α is 30,000 to 200,000 per cm, and no gap is given where it ends well below the cells' lowest transitions. The index is at 633 nm, from ε∞ in a finite field, with that spectrum's dispersion.", "check_against_measurements": {"summary": "Against measurements on dense films and bulk glasses of oxides and oxynitrides, this method's mean error, and its root-mean-square error in a change, were: density 1% low and 5% (45 cases); Young's modulus 18% low and 21% (29 cases); index 1% high and 3% (34 cases); dielectric constant κ 3% low and 37% (76 cases); Tauc gap 13% low and 23% (31 cases, and 1 with no value). Over amorphous materials of all sorts, they were 1% high and 2% for 50 bond lengths, and 1% high and 13% for 53 coordination numbers. No formation energy or thermal conductivity was compared.", "properties": {"density": {"bar": "met", "least_change_taken_as_resolved": "12%"}, "Young's modulus": {"bar": "missed, with an error in a change of 21% (23% among films), against a bar of 11% and 64% for predicting no change", "least_change_taken_as_resolved": "26%"}, "refractive index": {"bar": "missed, with an error in a change of 4.1% among films, against a bar of 3.5% and 19% for predicting no change", "least_change_taken_as_resolved": "7%"}, "dielectric constant κ": {"bar": "missed, with an error in a change of 37% (45% among films), against a bar of 15% and 90% for predicting no change", "least_change_taken_as_resolved": "45%"}, "Tauc gap": {"bar": "missed, with an error in a change of 23%, against a bar of 9% and 39% for predicting no change", "least_change_taken_as_resolved": "26%"}, "mean bond length": {"bar": "missed, with an error in a change of 2.7% among films, against a bar of 2% and 22% for predicting no change", "least_change_taken_as_resolved": "4%"}, "mean coordination number": {"bar": "missed, with an error in a change of 13% (15% among films), against a bar of 10% and 69% for predicting no change", "least_change_taken_as_resolved": "17%"}}}, "atoms_in_the_cell": {"N": 31, "O": 29, "Si": 31, "Y": 9}, "density_g_per_cm3": 3.414, "youngs_modulus_gpa": 151.711, "mean_coordination": 4.575, "mean_bond_length_angstrom": 1.916, "formation_energy_ev_per_atom": -2.148, "static_dielectric_constant": 9.068, "refractive_index": 1.887, "tauc_gap_ev": 4.787, "bulk_modulus_gpa": 109.002, "shear_modulus_gpa": 59.822, "electronic_dielectric_constant": 3.469, "hse06_gap_between_levels_at_gamma_ev": 4.412, "failures": [], "structure_from_the_learned_potential": {"cubic_cell_side_angstrom": 10.789, "positions_angstrom": {"N": [[9.416, 10.54, 6.665], [9.955, 3.934, 8.832], [10.344, 0.559, 4.481], [7.271, 5.882, 1.678], [3.765, 0.811, 0.897], [1.496, 8.186, 10.556], [10.36, 9.22, 8.888], [0.766, 8.944, 5.29], [9.263, 8.142, 3.466], [7.627, 10.401, 4.389], [9.897, 1.318, 10.238], [3.592, 1.409, 6.996], [4.208, 7.458, 5.402], [5.221, 3.182, 0.013], [10.032, 10.392, 1.749], [9.524, 7.722, 0.56], [3.192, 3.369, 2.065], [1.244, 5.031, 7.172], [0.761, 8.147, 2.447], [4.198, 4.774, 6.299], [2.658, 4.873, 4.079], [2.824, 7.708, 7.897], [6.234, 8.488, 3.17], [7.242, 7.471, 5.283], [6.867, 7.539, 10.332], [5.307, 0.927, 9.114], [5.323, 5.885, 3.758], [7.448, 9.03, 8.413], [3.298, 10.105, 9.295], [2.962, 6.396, 1.722], [7.921, 6.172, 7.94]], "O": [[7.01, 4.309, 6.055], [5.635, 2.512, 5.457], [1.709, 2.45, 5.342], [10.465, 6.603, 9.018], [5.454, 2.207, 2.437], [4.716, 9.642, 7.054], [9.257, 5.604, 5.665], [8.28, 1.986, 5.605], [8.184, 10.059, 10.776], [9.376, 3.551, 0.76], [5.42, 7.175, 7.85], [8.482, 5.453, 10.286], [4.112, 0.212, 3.479], [7.858, 1.281, 1.492], [7.393, 3.473, 3.583], [4.04, 7.406, 10.215], [7.588, 2.744, 9.76], [5.579, 3.509, 8.162], [0.64, 6.551, 4.729], [3.213, 9.071, 1.721], [5.664, 9.803, 0.111], [1.116, 2.326, 7.995], [2.013, 4.205, 9.551], [9.357, 7.96, 6.791], [1.232, 0.216, 6.85], [1.671, 0.245, 2.756], [0.041, 2.152, 2.335], [9.803, 4.367, 3.308], [0.931, 4.643, 1.718]], "Si": [[2.098, 7.805, 1.448], [4.296, 2.483, 1.241], [2.943, 8.344, 9.507], [5.653, 7.414, 4.434], [0.16, 10.377, 5.77], [3.139, 10.632, 2.254], [10.463, 3.696, 2.008], [0.895, 3.959, 8.415], [0.238, 7.943, 4.065], [5.5, 3.825, 6.576], [4.236, 0.188, 7.887], [2.012, 1.689, 6.724], [7.18, 3.0, 5.067], [9.229, 5.497, 8.884], [4.253, 8.07, 6.991], [9.992, 8.655, 1.946], [9.056, 9.295, 7.764], [6.861, 7.359, 8.582], [10.645, 7.953, 10.009], [9.015, 0.479, 0.668], [7.729, 8.735, 4.09], [0.111, 0.633, 2.869], [2.476, 4.882, 2.323], [9.255, 2.854, 9.998], [8.086, 6.673, 0.474], [5.921, 2.529, 9.435], [8.769, 0.481, 5.237], [7.022, 9.253, 10.097], [4.471, 0.041, 10.354], [3.96, 5.69, 4.844], [8.367, 6.713, 6.37]], "Y": [[0.796, 0.273, 9.176], [3.665, 2.604, 4.19], [7.963, 5.615, 3.736], [6.212, 0.1, 2.693], [7.079, 3.448, 1.385], [5.173, 7.001, 1.468], [3.405, 5.383, 8.449], [0.807, 7.243, 6.885], [0.557, 4.444, 5.074]]}}, "structure_relaxed_by_dft": {"cubic_cell_side_angstrom": 10.771, "positions_angstrom": {"N": [[9.41, 10.533, 6.651], [9.931, 3.918, 8.803], [10.34, 0.561, 4.468], [7.257, 5.879, 1.68], [3.771, 0.796, 0.917], [1.494, 8.162, 10.531], [10.346, 9.2, 8.865], [0.78, 8.924, 5.282], [9.25, 8.125, 3.453], [7.629, 10.401, 4.376], [9.852, 1.296, 10.2], [3.599, 1.426, 6.975], [4.193, 7.448, 5.383], [5.204, 3.175, 0.021], [10.03, 10.374, 1.74], [9.513, 7.696, 0.553], [3.147, 3.337, 2.064], [1.255, 5.014, 7.155], [0.765, 8.121, 2.434], [4.184, 4.767, 6.283], [2.654, 4.86, 4.07], [2.808, 7.704, 7.874], [6.227, 8.488, 3.17], [7.23, 7.469, 5.277], [6.851, 7.523, 10.311], [5.297, 0.926, 9.105], [5.321, 5.87, 3.755], [7.437, 9.026, 8.4], [3.281, 10.1, 9.274], [2.971, 6.374, 1.711], [7.895, 6.164, 7.926]], "O": [[6.995, 4.323, 6.039], [5.635, 2.503, 5.463], [1.694, 2.429, 5.332], [10.438, 6.581, 8.996], [5.434, 2.221, 2.451], [4.711, 9.634, 7.037], [9.257, 5.594, 5.673], [8.284, 2.005, 5.614], [8.148, 10.013, 0.049], [9.366, 3.539, 0.745], [5.405, 7.177, 7.821], [8.449, 5.428, 10.263], [4.118, 0.199, 3.495], [7.846, 1.292, 1.498], [7.375, 3.472, 3.574], [4.043, 7.414, 10.19], [7.563, 2.742, 9.737], [5.565, 3.514, 8.153], [0.64, 6.526, 4.709], [3.223, 9.04, 1.716], [5.64, 9.774, 0.112], [1.114, 2.315, 7.999], [1.997, 4.208, 9.55], [9.335, 7.953, 6.775], [1.242, 0.206, 6.857], [1.682, 0.231, 2.757], [0.061, 2.145, 2.306], [9.774, 4.338, 3.302], [0.919, 4.656, 1.716]], "Si": [[2.1, 7.777, 1.434], [4.276, 2.479, 1.25], [2.932, 8.335, 9.48], [5.643, 7.405, 4.425], [0.177, 10.36, 5.758], [3.151, 10.598, 2.263], [10.444, 3.687, 1.994], [0.887, 3.951, 8.401], [0.25, 7.925, 4.054], [5.486, 3.828, 6.567], [4.228, 0.198, 7.869], [2.01, 1.685, 6.724], [7.174, 3.003, 5.061], [9.198, 5.474, 8.861], [4.234, 8.066, 6.965], [9.98, 8.635, 1.935], [9.039, 9.289, 7.747], [6.841, 7.351, 8.563], [10.626, 7.933, 9.984], [8.994, 0.477, 0.674], [7.722, 8.734, 4.089], [0.124, 0.63, 2.858], [2.47, 4.868, 2.318], [9.226, 2.839, 9.968], [8.071, 6.655, 0.468], [5.903, 2.529, 9.424], [8.77, 0.497, 5.228], [7.005, 9.237, 10.078], [4.457, 0.04, 10.34], [3.952, 5.682, 4.828], [8.348, 6.702, 6.363]], "Y": [[0.801, 0.269, 9.173], [3.656, 2.597, 4.201], [7.964, 5.613, 3.728], [6.204, 0.114, 2.683], [7.067, 3.462, 1.375], [5.167, 7.03, 1.474], [3.396, 5.367, 8.438], [0.794, 7.223, 6.87], [0.553, 4.421, 5.061]]}}, "run_times": ["melt and quench on the learned potential PET-MAD-S 1.6 (with VASP's single points, to correct its pressure), 6 runs (100 to 102 atoms): 7,463 to 8,104 s each on 4 vCPUs (AMD EPYC).", "r²SCAN+rVV10 relaxation in VASP, 6 runs (100 to 102 atoms): 206 to 487 s each on 16 vCPUs (AMD EPYC, Intel Xeon).", "r²SCAN response to a field in VASP, 4 runs (100 to 102 atoms): 815 to 2,132 s each on 16 vCPUs (AMD EPYC).", "r²SCAN+rVV10 force constants in VASP, 4 runs (100 to 102 atoms): 329 to 864 s each on 16 vCPUs (AMD EPYC, Intel Xeon).", "r²SCAN+rVV10 elastic constants in VASP, 6 runs (100 to 102 atoms): 511 to 2,420 s each on 16 vCPUs (AMD EPYC, Intel Xeon).", "HSE06 levels in VASP, 4 runs (100 to 102 atoms): 137 to 257 s each on 16 vCPUs (AMD EPYC, Intel Xeon).", "r²SCAN optical spectrum in VASP, 4 runs (100 to 102 atoms): 330 to 793 s each on 16 vCPUs (AMD EPYC, Intel Xeon)."]}